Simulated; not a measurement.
{"formula": "Sr2EuTaO6", "space_group": "R-3", "property": "magnetic ordering temperature, exchange couplings and magnons", "method": {"name": "r²SCAN+U (U = 5.4 eV on Eu) linear response, with a classical Monte Carlo", "program": "The DFT code and UppASD 6.0.2", "known_error": "Our tests had too few crystals with such spins to give its error."}, "notes": ["These values belong to the calculated collinear order, which may well not be the real one, and another order would have others.", "The spins are turned slightly, with all the electrons free to relax, and the energy is mapped on E = −Σ J e·e over pairs of unit vectors, so a positive J favours parallel spins.", "The response is on a k-mesh of 125 points, with 112 empty bands and a smearing of 0.05 eV.", "The Curie–Weiss temperature is much rougher than an ordering temperature, and can have the wrong sign where couplings compete.", "With the same couplings, quantum spins S would have mean-field and Curie–Weiss temperatures (S + 1)/S times as large as these classical ones.", "The model leaves out the spins' dipolar energy, which matters where they order at a few kelvin.", "With a U the couplings and magnons may still be too strong. Classical spins order too low, which can hide that in the temperature.", "The values leave out spin–orbit coupling.", "The remaining notes are on the crystal's structure and ground state.", "r²SCAN puts Eu's filled 4f levels too high, which narrows the gap of a compound of divalent Eu or closes it, and its volume can be 5% too small. It also binds trivalent Eu too weakly, by about 0.6 eV for each Eu atom beyond its usual error, in our test against measurement.", "Beside the open 4f shell of trivalent Ce, Eu or Yb, the gap in r²SCAN usually opens at the 4f levels, and was 4 to 8 times too narrow in our tests on five oxides.", "r²SCAN can choose the wrong magnetic order, or give one to a crystal that really has none."], "caution": "Some of these results are doubtful; see the notes after them.", "structure": {"cell": {"a": 5.955, "c": 14.172}, "sites": [["Sr", "6c", 0, 0, 0.2578], ["Eu", "3a", 0, 0, 0], ["Ta", "3b", 0, 0, 0.5], ["O", "18f", 0.0315, 0.4346, 0.2479]], "relaxed_in": "r²SCAN", "starting_structure": "a calculated one, made by putting other elements into a structure from the Materials Project or the Crystallography Open Database and relaxing it with the learned potential PET-OMat"}, "values": {"curie_temperature_K": null}, "ground_state": {"method": "r²SCAN", "program": "dft", "energy_above_hull_meV_per_atom": 11, "magnetic_order": "ferromagnetic", "kind_of_order_is_decided_in_this_method": false}, "notes_on_the_results": {"notes": ["None of the figures below is given as a value, since its Eu has the moment of the trivalent ion, whose real orbital moment cancels its spin, so that the real crystal may lack the model's spins on Eu.", "In this calculation it is an insulator. Its spins are Eu 6.00 μB, with what they induce around them.", "The chief couplings in meV, each with the first atom's number of such neighbours: Eu–Eu +0.01 (6 at 5.84 Å), −0.03 (6 at 8.34 Å).", "All of one atom's couplings add up to: Eu −0.07 meV. The model fades them out between 7 and 14 Å, and each sum is of the faded ones, though the chief couplings are given whole. Couplings that aren't listed change these sums markedly.", "Cooled in UppASD, the model ends in a spiral or canted state, 0.12 meV per spin below this order. In that state the Eu–Eu pairs at 5.96 Å that are parallel in this order have a mean cosine of −0.34, and the Eu–Eu pairs at 8.34 Å that are parallel in this order have a mean cosine of −1.00.", "In a classical Monte Carlo (UppASD) the cooled state orders at 0.46 K, against 0.62 K in mean field. That state isn't the collinear order that was calculated. Couplings from small turns may not hold so far from the calculated order, so they suggest only that turning some spins would lower it. The order's stiffness depends on distant couplings, which fade out of the model between 7 and 14 Å, so the Monte Carlo's figure is rough. The Curie–Weiss temperature is −0.29 K for these classical spins.", "In our tests this response put near neighbours' couplings up to about 4 meV too far in favour of the order that it started from. With couplings as weak as these, that can decide whether the order is stable, and raise its temperature and its magnons' energies and speeds.", "The remaining notes are on the crystal's structure and ground state.", "The crystal lies 11 meV per atom above another structure of this formula, one built by analogy with a form of Sr₂NdTaO₆, in space group P2_1/c.", "Its Eu has a moment of about 6 μB, which marks it as trivalent, or nearly so. The real trivalent ion has no moment in its ground state, since its orbital moment, which is left out here, cancels its spin. r²SCAN also puts its one empty majority-spin 4f level at or just above the Fermi level, which closes any real gap or makes it far too narrow.", "The magnetic order is undecided, since the lowest states are too close to rank with confidence."]}, "run_times": {"this_property": ["r²SCAN+U single point (10 atoms, 5×5×5 k-mesh, spin-polarised, light settings): 13 s on 4 vCPUs (Intel Xeon).", "r²SCAN+U single point with exchange couplings (10 atoms, 5×5×5 k-mesh, spin-polarised): 64 s on 16 vCPUs (Intel Xeon).", "UppASD, classical Heisenberg Monte Carlo temperature scan with the model's ground state (1 spin and 39 couplings per cell, supercells of some thousands of spins): 21 s on 16 vCPUs (Intel Xeon).", "Together these used 24 vCPU-minutes."]}}